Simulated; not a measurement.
{"formula": "KTaO3", "space_group": "Pm-3m", "property": "quasiparticle band gap", "method": {"name": "G₀W₀ from r²SCAN, without phonons or spin–orbit coupling, but for the values that name the coupling", "program": "dft", "known_error": "In our tests on 47 oxides of early transition metals, G₀W₀ from r²SCAN was nearly always too wide: by 0.3 eV on average against ten band gaps, and by 1.2 against 37 edges of absorption. With Ti, V or Cr that is probably partly because our basis is incomplete."}, "notes": ["For the gap with spin–orbit coupling, each band edge is moved as the coupling moves it in r²SCAN.", "Excitons absorb light below this gap: by some tens of meV in a covalent semiconductor, by up to several tenths of an eV in an oxide, and by 1 to 4 eV where molecular ions or separate groups, such as NO₂⁻ or VO₄³⁻, hold them.", "The DFT code gives the quasiparticle levels, and our own scripts extrapolate them in plane waves and k-points and interpolate them onto a denser mesh of k-points."], "caution": "The crystal's structure or ground state is in some doubt; see the notes after the results.", "values": {"band_gap_eV": 3.9, "gap_type": "indirect", "valence_top_at": "R", "conduction_bottom_at": "Γ", "least_direct_gap_eV": 4.61, "least_direct_gap_at": "Γ", "numerical_error_eV": 0.07, "quasiparticle_weight_at_valence_top": 0.75, "quasiparticle_weight_at_conduction_bottom": 0.81, "gap_between_the_same_states_in_r²SCAN_eV": 2.62, "gap_between_the_same_states_with_bare_exchange_eV": 12.5, "band_gap_with_spin_orbit_eV": 3.76, "least_direct_gap_with_spin_orbit_eV": 4.4}, "measured": ["The measured band gap is 3.55 eV, an indirect gap, at room temperature, by spectroscopic ellipsometry, on a bulk crystal, taken here to be of the form with space group Pm-3m (Tyunina et al., Science and Technology of Advanced Materials, 2015).", "The measured least direct gap is 4.35 eV, at an unstated temperature, by spectroscopic ellipsometry, on a single crystal (Jellison et al., Physical Review B, 2006).", "A measured gap includes the effects of vibrations and of spin–orbit coupling, which usually narrow it, and an optical one is lower again by the exciton's binding. Where the gap is indirect, a value that isn't said to be direct or indirect may be the lowest direct gap.", "Measured: band gap 3.6 eV (powder, diffuse reflectance absorption spectroscopy).", "Measured: band gap 3.5 eV (perovskite).", "Measured: band gap 3.6 eV (n-type).", "Measured: smallest direct gap 4.15 eV (295 K, spectroscopic ellipsometry)."], "structure": {"cell": {"a": 3.99}, "sites": [["K", "1a", 0, 0, 0], ["Ta", "1b", 0.5, 0.5, 0.5], ["O", "3c", 0, 0.5, 0.5]], "relaxed_in": "r²SCAN", "starting_structure": "a measured one from the Crystallography Open Database"}, "ground_state": {"method": "r²SCAN", "program": "dft", "energy_above_hull_meV_per_atom": 0, "band_gap_eV": 2.62, "band_gap_with_spin_orbit_eV": 2.48, "magnetic_order": "none"}, "notes_on_the_results": {"notes": ["On 128 k-points, with the screening and the empty bands cut off at 100 eV, G₀W₀'s gap is an unconverged 3.47 eV. Extrapolating the mesh, from 32 and 128 points, changes that by +0.02 eV. Extrapolating the basis, by runs with harder PAW files and cutoffs of up to 400 eV on a coarser mesh, and by a remainder that is fitted to higher cutoffs in small cells, changes it by +0.40 eV. The numerical error is about ±0.07 eV, mostly from the basis.", "The remaining notes are on the crystal's structure and ground state.", "Learned potentials relaxed some other structures of this formula and put them higher, and DFT didn't calculate them, so one may still be lower."]}, "run_times": {"this_property": ["G₀W₀@r²SCAN quasiparticle energies with their ground state, 6 runs (5 atoms): from 3 s (2×2×2 k-mesh, 164 bands, 100 eV screening cutoff) to 21 s (2×2×2 k-mesh, 1,181 bands, 400 eV screening cutoff) on 4 vCPUs (AMD EPYC), summing to 48 s.", "r²SCAN single point with band energies (5 atoms, 128 k-points, bands at 8 k-points): 3 s on 4 vCPUs (Intel Xeon 6975P-C).", "r²SCAN+SOC single point with band energies (5 atoms, 128 k-points, with a search for the band edges over many further k-points): 8 s on 4 vCPUs (Intel Xeon).", "Together these used 3.9 vCPU-minutes."]}}